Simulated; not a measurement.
{"material": "amorphous LaAlO₃", "defect": "Hf in place of La", "method": "These results are calculated by density functional theory, in the hybrid HSE06 unless a key names another functional. The film is modelled by 6 periodic cells, with no surface, which were chosen from 8 for a low energy and a wide gap. First the learned potential PET-MAD-S 1.6 quenched them from the melt at about 60 K/ps, with springs to keep hot anions from pairing. r²SCAN then aged each by keeping whichever of over 100 local disturbances lowered it, and r²SCAN+rVV10 relaxed it to zero stress. Plain r²SCAN then relaxed its atoms once more. Each site is a random La atom of a cell. The film only relaxes about the defect, and isn't melted or annealed with it, so an impurity that was there during growth may be bonded otherwise. Our plane-wave PAW DFT code relaxed each charge at fixed volume and spin, first in r²SCAN (500 eV) from distorted starts and from the neighbouring charges' structures, and then in HSE06 (450 eV) from the best of those, at the k-point (¼, ¼, ¼), with Γ too for the band edges. Spin–orbit coupling and zero-point motion are left out. Charged cells have Kumagai and Oba's correction, and vertical levels that of Gake et al., both in our own code, with the film's dielectric constants from perturbation theory in r²SCAN, at Γ in one to three of its cells.", "known_error": "In our tests, mostly on vacancies, H and main-group guests in oxides and nitrides, a site's thermodynamic level in HSE06 moved by 0.05 eV in VASP at the same structures (root mean square), by 0.2 in a cell four times as large, and by 0.2 with 60% more starts, which moved a mean of six sites by 0.1. Most hardly moved, and a few by 1 eV or more. Those starts moved HSE06's vertical levels by 0.4 eV, and formation energies in both HSE06 and r²SCAN by 0.2, apart from two sites in Si₃N₄. Where we compared them, HSE06's gaps of such cells lay from about 1.5 eV under measured ones (SiO₂ and AlN) to about 1 over (Nb₂O₅), so whether a level near an edge is in a real film's gap isn't settled.", "check_against_measurements": "In HSE06, eleven vertical levels in amorphous oxides were 0.9 eV from measured absorption, photoemission and detrapping energies (root mean square), which misses our bar of 0.6, though an absorption also has the attraction that these leave out. The error in a change was 1.2 eV, against 2.1 for predicting none. HSE06's thermodynamic levels in two silicate glasses failed against redox potentials in melts: under 80% of pairs were in order, and changes were worse than predicting none. A melt compensates each charge and these cells don't, and the errors follow the defect's charge, by about 1 eV for each unit.", "definitions": "A level is the Fermi level at which two relaxed charges are equal in energy, whatever barrier lies between them. A vertical level keeps the atoms of its first charge, and has no attraction between electron and hole. Each method's edges are its own highest filled and lowest empty levels of the same cell with nothing added. They can be tail states, and they and the film's own traps can lie on the miscoordinated atoms that a fast quench leaves. U is the level at which a charge gains an electron less that at which it loses one. It is given only at sites where every carrier is on or beside the defect, and the spin on the Hf changes in both steps with no bond between anions made or broken, so its mean needn't be the difference of the mean levels. A carrier counts as spread if under about half of it lies in a sphere of 15 atoms' volume. So small a cell can't hold a shallow, hydrogen-like state. A state with no unpaired electron is spin-restricted. Each method has its own state of each charge, which is the lowest that it found, except that one with a spread carrier has to be 0.7 eV lower to count, and one with a carrier trapped elsewhere 0.5 eV. Charges that weren't tried can be lower, as the film itself can trap further carriers. A bond is any contact within 0.45 Å of the covalent radii's sum that no third atom bridges at over 80°. Formation energies have the Fermi level at the method's own valence edge, and exchange atoms with hcp Hf and double hcp La. They leave out what the glass itself gained, where undoing the defect shows a gain. If the Hf held all the change, its formal valence would be the charge plus 3. An atom's spin or share is that in its Voronoi cell.", "charges_tried": ["+1", "0", "−1"], "site": "4 of 6", "place_angstrom": [6.03, 10.13, 5.41], "bonds_of_the_La_that_was_there_in_r2scan": "O at 2.34, O at 2.35, O at 2.50, O at 2.54, O at 2.58, O at 2.67, O at 2.79 Å", "the_host_cells_atoms_by_number_of_bonds_in_r2scan": {"Al": {"4": 18, "5": 3}, "La": {"5": 1, "6": 6, "7": 10, "8": 4}, "O": {"3": 24, "4": 37, "5": 2}}, "structure_before_relaxing_made_from_the_r2scan_host": {"lattice_angstrom": [[11.902, 0.351, 0.035], [0.346, 11.219, -0.423], [0.026, -0.409, 11.36]], "positions_angstrom": {"Al1": [9.3, 8.89, 8.03], "Al2": [11.75, 7.16, 7.25], "Al3": [11.86, 4.49, 6.2], "Al4": [4.35, 1.67, 6.8], "Al5": [8.43, 8.56, 0.82], "Al6": [2.98, 4.96, 9.39], "Al7": [7.0, 9.37, 9.69], "Al8": [3.85, 4.18, 2.3], "Al9": [6.9, 2.57, 5.66], "Al10": [3.5, 7.81, 3.26], "Al11": [11.81, 8.93, 9.89], "Al12": [4.44, 10.61, 8.64], "Al13": [4.52, 2.49, 10.44], "Al14": [7.47, 3.2, 0.11], "Al15": [6.92, 3.77, 2.6], "Al16": [9.24, 3.97, 4.76], "Al17": [11.14, 1.96, 3.05], "Al18": [2.06, 10.48, 10.51], "Al19": [3.44, 1.39, 0.8], "Al20": [4.9, 1.44, 3.65], "Al21": [9.99, 2.93, 9.36], "La22": [5.13, 9.78, 1.43], "La23": [1.77, 1.89, 4.65], "La24": [2.36, 7.33, 0.39], "La25": [8.06, 5.72, 7.54], "La26": [3.8, 4.68, 5.91], "La27": [9.76, 8.42, 4.97], "La28": [9.62, 0.05, 11.1], "La29": [11.67, 9.86, 2.2], "La30": [1.97, 9.15, 6.77], "La31": [8.18, 0.57, 3.15], "La32": [9.5, 5.98, 2.02], "La33": [11.05, 5.88, 10.09], "La34": [6.25, 5.96, 11.46], "La35": [5.01, 7.25, 8.21], "La36": [10.38, 0.74, 6.16], "La37": [7.34, 1.38, 8.5], "La38": [1.22, 1.65, 8.37], "La39": [0.93, 6.02, 3.69], "La40": [6.2, 6.78, 4.0], "La41": [1.05, 3.59, 0.58], "O42": [6.67, 6.02, 9.24], "O43": [5.27, 9.36, 9.53], "O44": [6.36, 11.12, 3.05], "O45": [8.87, 2.27, 10.58], "O46": [7.46, 8.31, 5.11], "O47": [4.96, 0.54, 7.99], "O48": [7.23, 2.28, 1.58], "O49": [0.37, 2.91, 2.79], "O50": [3.19, 5.73, 7.82], "O51": [6.2, 2.88, 10.28], "O52": [7.64, 4.69, 0.99], "O53": [12.26, 10.57, 10.26], "O54": [4.11, 6.01, 10.33], "O55": [9.74, 10.0, 6.77], "O56": [2.66, 10.66, 8.82], "O57": [8.08, 4.72, 3.63], "O58": [3.86, 3.14, 0.79], "O59": [9.28, 10.05, 1.13], "O60": [11.23, 5.34, 0.81], "O61": [9.39, 4.5, 8.97], "O62": [1.52, 5.15, 10.35], "O63": [2.8, 2.41, 6.84], "O64": [12.05, 8.43, -0.02], "O65": [2.43, 5.17, 1.93], "O66": [9.97, 7.36, 7.38], "O67": [11.64, 3.03, 9.91], "O68": [3.3, 3.22, 9.47], "O69": [9.7, 1.56, 8.29], "O70": [3.51, 6.43, 4.32], "O71": [8.2, 3.64, 6.13], "O72": [6.38, 2.58, 3.97], "O73": [10.9, 7.7, 3.02], "O74": [7.8, 10.93, 9.62], "O75": [3.91, 0.74, 2.31], "O76": [11.94, 5.48, 7.62], "O77": [9.17, 7.18, 0.04], "O78": [2.93, 9.75, 0.13], "O79": [1.45, 4.36, 5.23], "O80": [5.48, 4.82, 2.44], "O81": [4.25, 0.88, 5.23], "O82": [11.83, 2.78, 6.47], "O83": [4.68, 8.94, 3.89], "O84": [0.63, 7.84, 8.44], "O85": [10.08, 10.42, 3.91], "O86": [5.85, 6.05, 6.28], "O87": [10.1, 9.11, 9.56], "O88": [4.31, 0.71, 10.6], "O89": [1.86, 8.15, 2.77], "O90": [4.45, 7.54, 1.73], "O91": [7.6, 8.51, 8.27], "O92": [3.75, 3.02, 3.64], "O93": [6.97, 8.97, -0.08], "O94": [0.71, -0.14, 6.87], "O95": [4.27, 9.36, 7.08], "O96": [5.56, 2.94, 6.74], "O97": [7.63, 7.64, 2.16], "O98": [1.78, 1.26, 0.33], "O99": [10.35, 1.06, 1.81], "O100": [12.06, 0.73, 3.94], "O101": [12.3, 7.82, 5.73], "O102": [7.41, 0.93, 6.06], "O103": [10.54, 5.09, 5.1], "O104": [9.74, 2.4, 4.11], "Hf105": [6.03, 10.13, 5.41]}}, "gap_in_hse06_ev": 5.37, "gap_in_r2scan_ev": 4.31, "levels": [{"charges": "+1/0", "above_valence_edge_in_hse06_ev": 5.15, "below_conduction_edge_in_hse06_ev": 0.23, "above_valence_edge_in_r2scan_ev": 4.32}, {"charges": "0/−1", "above_valence_edge_in_hse06_ev": 4.59, "below_conduction_edge_in_hse06_ev": 0.78, "above_valence_edge_in_r2scan_ev": 3.78, "notes_on_hse06": ["Here a carrier lies mainly on the film's atoms beyond the defect's first neighbours at charge −1, in a trap that the film has anyway or that the defect made."]}, {"charges": "+1/−1", "above_valence_edge_in_hse06_ev": 4.87, "below_conduction_edge_in_hse06_ev": 0.5, "above_valence_edge_in_r2scan_ev": 4.05, "notes_on_hse06": ["Here a carrier lies mainly on the film's atoms beyond the defect's first neighbours at charge −1, in a trap that the film has anyway or that the defect made."]}], "vertical_levels": [{"from_charge": "0", "to_charge": "+1", "above_valence_edge_in_hse06_ev": 3.08, "below_conduction_edge_in_hse06_ev": 2.29}], "states_in_hse06": [{"charge": "+1", "unpaired_electrons": 0, "lowest_of_the_charges_tried_at_fermi_levels": "below 4.87 eV", "formation_energy_in_r2scan_ev": -2.78, "correction_included_in_hse06_ev": 0.12, "bonds_of_the_added_Hf": "O at 1.95, O at 2.06, O at 2.10, O at 2.12, O at 2.14, O at 2.30 Å", "unpaired_electrons_tried_in_either_method": [0], "starts": {"HSE06": 1, "r²SCAN": 9}, "largest_force_ev_per_angstrom": 0.006, "relaxed_positions_of_atoms_that_moved_over_0.15_angstrom": {"Al3": [11.71, 4.37, 6.23], "Al4": [4.23, 1.92, 6.72], "Al6": [3.5, 5.43, 9.53], "Al9": [6.55, 2.53, 5.52], "Al10": [3.3, 8.09, 3.73], "Al12": [4.65, 10.9, 8.66], "Al13": [4.96, 2.44, 9.57], "Al14": [7.62, 3.05, 0.01], "Al15": [6.84, 3.63, 2.44], "Al16": [9.09, 3.64, 4.67], "Al17": [11.09, 1.74, 3.11], "Al19": [3.55, 1.73, 0.57], "Al20": [4.71, 1.44, 3.5], "Al21": [10.09, 3.0, 9.59], "La22": [5.01, 9.84, 0.97], "La24": [2.47, 7.31, 0.66], "La25": [8.64, 5.38, 7.28], "La26": [3.34, 4.91, 6.31], "La27": [8.96, 8.43, 4.86], "La28": [9.74, -0.04, 11.15], "La29": [11.49, 9.71, 2.38], "La30": [2.31, 9.07, 6.84], "La31": [7.98, 0.45, 3.09], "La32": [9.46, 5.81, 1.98], "La33": [11.37, 5.92, 10.18], "La34": [6.77, 5.8, 10.62], "La35": [5.81, 7.6, 7.25], "La36": [10.53, 0.57, 6.13], "La37": [7.65, 0.96, 8.19], "La38": [1.05, 1.45, 8.44], "La39": [0.69, 6.05, 3.72], "La40": [6.1, 6.69, 3.67], "La41": [1.09, 3.58, 0.74], "O42": [6.75, 5.86, 8.43], "O43": [5.41, 9.64, 9.62], "O44": [6.01, 10.97, 3.12], "O45": [9.28, 2.27, 10.97], "O46": [6.58, 8.84, 5.03], "O47": [4.94, 1.24, 8.18], "O48": [7.23, 2.13, 1.45], "O49": [0.23, 2.74, 2.79], "O50": [3.64, 6.38, 7.98], "O51": [6.66, 2.72, 9.92], "O52": [7.49, 4.59, 0.87], "O53": [12.39, 10.61, 10.07], "O54": [4.48, 6.25, 10.76], "O55": [9.29, 10.3, 6.88], "O56": [2.87, 10.69, 8.78], "O57": [8.11, 4.4, 3.44], "O58": [3.55, 3.43, 0.78], "O60": [11.51, 5.64, 1.05], "O61": [9.43, 4.59, 9.33], "O62": [1.89, 5.35, 10.32], "O63": [2.6, 2.42, 6.96], "O65": [2.41, 5.32, 2.25], "O66": [10.05, 7.64, 7.0], "O67": [11.8, 3.26, 9.98], "O68": [4.04, 3.81, 9.12], "O69": [9.89, 1.68, 8.41], "O70": [3.9, 6.75, 4.81], "O71": [8.06, 3.24, 6.06], "O72": [6.28, 2.39, 3.78], "O73": [10.61, 7.6, 3.31], "O74": [7.98, 10.9, 9.69], "O75": [4.09, 0.85, 1.94], "O76": [11.65, 5.53, 7.55], "O79": [1.29, 4.34, 5.28], "O80": [5.41, 4.71, 2.57], "O81": [4.01, 1.01, 5.19], "O83": [3.58, 9.51, 4.72], "O85": [9.83, 10.36, 3.98], "O86": [7.33, 6.5, 5.71], "O87": [10.24, 9.07, 9.49], "O88": [4.45, 1.0, 10.48], "O89": [1.7, 8.05, 2.96], "O90": [4.43, 8.06, 2.36], "O91": [7.71, 8.49, 8.39], "O92": [3.54, 2.9, 3.53], "O93": [7.0, 8.82, -0.1], "O94": [0.61, -0.4, 7.07], "O95": [4.82, 9.98, 7.04], "O96": [5.18, 3.32, 6.25], "O97": [7.87, 7.69, 2.45], "O98": [1.89, 1.33, 0.13], "O99": [10.43, 0.72, 1.9], "O100": [12.0, 0.6, 4.11], "O101": [12.82, 7.67, 5.81], "O102": [6.58, 0.82, 6.03], "O103": [10.3, 4.78, 5.23], "O104": [9.64, 2.09, 4.1], "Hf105": [5.41, 10.39, 5.07]}}, {"charge": "0", "unpaired_electrons": 1, "carriers": "on or beside the defect", "formation_energy_in_r2scan_ev": 1.53, "bonds_of_the_added_Hf": "O at 1.96, O at 2.05, O at 2.14, O at 2.17, O at 2.21 Å", "atoms_with_most_spin": [{"atom": "Hf105", "spin": 0.43}, {"atom": "La37", "spin": 0.11, "from_the_added_atom_angstrom": 4.1, "bonds": "O at 2.35, O at 2.35, O at 2.39, O at 2.45, O at 2.73, O at 2.80 Å"}], "other_minima": [{"uncorrected_energy_over_this_in_hse06_ev": -0.26, "unpaired_electrons": 1, "carriers": "some trapped elsewhere in the film"}], "unpaired_electrons_tried_in_either_method": [1], "starts": {"HSE06": 2, "r²SCAN": 10}, "largest_force_ev_per_angstrom": 0.032, "relaxed_positions_of_atoms_that_moved_over_0.15_angstrom": {"Al2": [11.7, 7.32, 7.06], "Al5": [8.37, 8.49, 0.97], "Al6": [3.25, 4.93, 9.53], "Al7": [7.05, 9.19, 9.75], "Al9": [6.94, 2.68, 5.57], "Al10": [3.22, 8.07, 3.51], "Al11": [11.89, 8.92, 9.76], "Al13": [4.79, 2.04, 9.85], "Al14": [7.55, 2.99, 0.03], "Al19": [3.43, 1.57, 0.8], "La22": [4.97, 9.95, 1.02], "La25": [8.25, 5.59, 7.58], "La27": [9.13, 8.59, 4.82], "La28": [9.61, -0.11, 11.19], "La29": [11.53, 9.82, 2.36], "La30": [2.06, 9.25, 6.6], "La31": [8.04, 0.61, 3.27], "La33": [11.23, 5.85, 10.12], "La34": [6.42, 5.84, 11.18], "La35": [5.23, 7.32, 7.87], "La37": [7.46, 0.78, 8.09], "La39": [0.74, 6.05, 3.7], "La40": [6.02, 6.73, 3.86], "O42": [6.57, 5.82, 9.01], "O44": [6.13, 11.03, 3.25], "O45": [9.17, 2.18, 10.85], "O46": [6.71, 8.72, 5.01], "O47": [4.76, 0.93, 8.38], "O50": [3.47, 5.73, 7.95], "O51": [6.45, 2.5, 10.05], "O52": [7.56, 4.54, 0.88], "O54": [4.21, 5.99, 10.61], "O55": [9.25, 10.2, 6.85], "O57": [8.08, 4.61, 3.48], "O58": [3.61, 3.26, 0.94], "O60": [11.44, 5.56, 0.96], "O61": [9.4, 4.52, 9.18], "O62": [1.68, 5.09, 10.34], "O64": [12.14, 8.33, -0.21], "O65": [2.39, 5.29, 2.1], "O66": [9.9, 7.57, 7.0], "O68": [3.55, 3.19, 9.49], "O70": [3.57, 6.63, 4.46], "O71": [8.2, 3.82, 6.03], "O73": [10.63, 7.73, 3.17], "O74": [7.9, 10.68, 9.61], "O76": [11.72, 5.64, 7.54], "O77": [9.05, 7.11, 0.11], "O81": [4.09, 0.88, 5.26], "O83": [3.48, 9.44, 4.55], "O84": [0.64, 7.93, 8.24], "O85": [9.97, 10.44, 4.0], "O86": [5.98, 6.04, 6.1], "O87": [10.17, 9.0, 9.46], "O88": [4.41, 0.57, 10.81], "O89": [1.64, 8.09, 2.73], "O90": [4.45, 8.05, 2.21], "O91": [7.64, 8.23, 8.38], "O92": [3.7, 3.08, 3.77], "O93": [6.92, 8.82, -0.01], "O95": [4.49, 9.65, 7.02], "O97": [7.79, 7.64, 2.45], "O99": [10.36, 0.85, 1.91], "O101": [12.48, 7.89, 5.63], "O102": [7.79, 1.16, 5.75], "Hf105": [5.35, 10.14, 5.04]}}, {"charge": "−1", "unpaired_electrons": 2, "carriers": "some trapped elsewhere in the film", "lowest_of_the_charges_tried_at_fermi_levels": "above 4.87 eV", "formation_energy_in_r2scan_ev": 5.31, "correction_included_in_hse06_ev": 0.03, "bonds_of_the_added_Hf": "O at 1.95, O at 2.03, O at 2.15, O at 2.18, O at 2.22 Å", "atoms_with_most_spin": [{"atom": "Hf105", "spin": 0.41}, {"atom": "La27", "spin": 0.25, "from_the_added_atom_angstrom": 4.1, "bonds": "O at 2.27, O at 2.40, O at 2.44, O at 2.50, O at 2.54 Å"}, {"atom": "La40", "spin": 0.23, "from_the_added_atom_angstrom": 3.7, "bonds": "O at 2.36, O at 2.39, O at 2.48, O at 2.53, O at 2.57, O at 2.89, O at 3.06 Å"}, {"atom": "La37", "spin": 0.13, "from_the_added_atom_angstrom": 4.1, "bonds": "O at 2.33, O at 2.35, O at 2.40, O at 2.50, O at 2.72, O at 2.78, O at 3.11 Å"}], "other_minima": [{"uncorrected_energy_over_this_in_hse06_ev": 0.59, "unpaired_electrons": 2, "carriers": "some away from the defect"}], "unpaired_electrons_tried_in_either_method": [0, 2], "starts": {"HSE06": 2, "r²SCAN": 14}, "largest_force_ev_per_angstrom": 0.023, "relaxed_positions_of_atoms_that_moved_over_0.15_angstrom": {"Al2": [11.75, 7.3, 7.09], "Al6": [3.15, 4.82, 9.55], "Al7": [7.03, 9.2, 9.67], "Al8": [3.76, 4.28, 2.44], "Al9": [6.95, 2.66, 5.55], "Al10": [3.32, 7.96, 3.38], "Al11": [11.93, 8.96, 9.73], "Al12": [4.45, 10.47, 8.46], "Al13": [4.77, 1.96, 9.9], "Al14": [7.51, 3.01, -0.04], "Al15": [6.85, 3.69, 2.42], "Al19": [3.4, 1.61, 0.87], "La22": [4.96, 10.01, 0.97], "La27": [9.23, 8.54, 4.94], "La29": [11.52, 9.82, 2.34], "La30": [2.05, 9.22, 6.45], "La31": [8.05, 0.59, 3.25], "La37": [7.48, 0.82, 8.08], "La39": [0.71, 6.03, 3.67], "O44": [6.1, 11.05, 3.19], "O45": [9.13, 2.19, 10.77], "O46": [6.8, 8.77, 4.85], "O47": [4.72, 0.87, 8.4], "O48": [7.19, 2.15, 1.49], "O50": [3.33, 5.57, 7.96], "O51": [6.43, 2.45, 9.99], "O52": [7.51, 4.55, 0.82], "O54": [4.14, 6.01, 10.49], "O55": [9.31, 10.21, 6.85], "O57": [8.09, 4.52, 3.41], "O58": [3.56, 3.3, 1.01], "O60": [11.39, 5.55, 0.98], "O64": [12.15, 8.38, -0.22], "O65": [2.37, 5.33, 2.1], "O66": [9.97, 7.56, 7.11], "O68": [3.48, 3.09, 9.57], "O70": [3.67, 6.54, 4.37], "O71": [8.16, 3.84, 6.0], "O73": [10.62, 7.75, 3.15], "O74": [7.92, 10.68, 9.55], "O75": [3.75, 0.84, 2.37], "O76": [11.82, 5.63, 7.54], "O81": [4.1, 0.85, 5.27], "O83": [3.59, 9.35, 4.4], "O84": [0.71, 7.97, 8.23], "O88": [4.47, 0.59, 10.99], "O89": [1.66, 8.06, 2.74], "O90": [4.41, 7.99, 1.97], "O91": [7.66, 8.25, 8.33], "O92": [3.72, 3.12, 3.81], "O95": [4.45, 9.55, 6.91], "O96": [5.61, 2.84, 6.63], "O99": [10.35, 0.88, 1.89], "O101": [12.45, 7.88, 5.61], "O102": [7.8, 1.15, 5.72], "O103": [10.62, 5.03, 4.96], "Hf105": [5.39, 10.1, 4.98]}}]}